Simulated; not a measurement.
{"formula": "RhIrZn4Si2", "space_group": "P-6m2", "property": "relaxed structure and formation energy", "method": {"name": "r²SCAN", "program": "dft", "known_error": "On alloys and other crystals with few anions or none in our tests, it missed measured formation enthalpies by 0.05 eV per atom and volumes by 1.5% on average. Its competing phases and elements may have used any of our builds. Put on one zero, their energies agreed within 0.13 meV per atom in nine of ten, but about one magnetic run in fifty ended in another state."}, "notes": ["A learned potential took the relaxation's first steps, and DFT finished it. No distortion of lower symmetry was looked for, except any that an order of spins or orbitals brings, so the crystal may be unstable against one.", "The values with spin–orbit coupling rest on a further run, with no atom moved. All the others leave it out.", "The hull is built from a list of measured and predicted phases of these elements, in the same method. Most of those were relaxed by a learned potential and then loosely by DFT, which in a few left the potential's cell as it was.", "In our tests the cohesive energies of 22 transition metals missed by 0.4 eV per atom on average, and a compound carries its elements' errors in proportion.", "The states at the Fermi level are averaged over about 0.1 eV.", "A label such as Zn1 counts that element's sites, in the structure's order.", "The formation energy is relative to fcc Rh, fcc Ir, hcp Zn and diamond Si.", "Our list of phases has no other structure of this formula, so none was compared."], "structure": {"cell": {"a": 4.039, "c": 8.243}, "sites": [["Rh", "1a", 0, 0, 0], ["Ir", "1d", "1/3", "2/3", 0.5], ["Zn", "2g", 0, 0, 0.3216], ["Zn", "2h", "1/3", "2/3", 0.1747], ["Si", "1e", "2/3", "1/3", 0], ["Si", "1f", "2/3", "1/3", 0.5]], "relaxed_in": "r²SCAN", "before_relaxation": {"source": "a calculated one from the Open Quantum Materials Database", "space_group": "P-6m2", "cell": {"a": 4.07, "c": 8.325}, "sites": [["Rh", "1a", 0, 0, 0], ["Ir", "1d", "1/3", "2/3", 0.5], ["Zn", "2g", 0, 0, 0.3213], ["Zn", "2h", "1/3", "2/3", 0.1753], ["Si", "1e", "2/3", "1/3", 0], ["Si", "1f", "2/3", "1/3", 0.5]]}}, "values": {"formation_energy_eV_per_atom": -0.441, "energy_above_hull_meV_per_atom": 2, "cohesive_energy_eV_per_atom": 3.91, "band_gap_eV": 0.0, "states_at_fermi_level_per_eV_per_atom": 0.16, "unenhanced_sommerfeld_coefficient_mJ_per_K2_per_mol_of_atoms": 0.38, "density_g_per_cm3": 8.74, "volume_Å3_per_atom": 14.55, "magnetic_order": "none", "formation_energy_with_spin_orbit_eV_per_atom": -0.435, "band_gap_with_spin_orbit_eV": 0.0, "states_at_fermi_level_with_spin_orbit_per_eV_per_atom": 0.17, "dimensions_of_bonding": 3, "is_polar": false, "nearest_neighbours_Å": {"Ir–Si": 2.33, "Rh–Si": 2.33, "Zn–Zn": 2.63}, "neighbours": {"Rh": "3 Si at 2.33 Å and 8 Zn (2 at 2.65 and 6 at 2.74 Å)", "Ir": "3 Si at 2.33 Å and 8 Zn (2 at 2.68 and 6 at 2.76 Å)", "Zn1": "4 Zn (3 at 2.63 and 1 at 2.94 Å), 1 Rh at 2.65 Å, 3 Ir at 2.76 Å and 3 Si at 2.76 Å", "Zn2": "4 Zn (3 at 2.63 and 1 at 2.88 Å), 1 Ir at 2.68 Å, 3 Si at 2.74 Å and 3 Rh at 2.74 Å", "Si1": "3 Rh at 2.33 Å and 6 Zn at 2.74 Å", "Si2": "3 Ir at 2.33 Å and 6 Zn at 2.76 Å"}, "lowest_mixture_of_other_formulas": [{"formula": "Rh2Zn11", "space_group": "I-43m", "share_of_atoms": 0.591, "formation_energy_eV_per_atom": -0.275, "structure_is_from": "the Materials Project"}, {"formula": "Ir3Si5", "space_group": "P2_1/c", "share_of_atoms": 0.333, "formation_energy_eV_per_atom": -0.666, "structure_is_from": "the Materials Project"}, {"formula": "Rh4Si5", "space_group": "P2_1/m", "share_of_atoms": 0.068, "formation_energy_eV_per_atom": -0.764, "structure_is_from": "the Materials Project"}, {"formula": "RhSi", "space_group": "Pnma", "share_of_atoms": 0.008, "formation_energy_eV_per_atom": -0.846, "structure_is_from": "the Materials Project"}], "energy_above_that_mixture_meV_per_atom": 2}, "notes_on_the_results": {"notes": ["No lower state came from starting with parallel spins."]}, "run_times": {"relaxation_and_ground_state": ["The learned potential PET-MAD, first guess at the structure, which DFT may not use (8 atoms): 11 s on 4 vCPUs (AMD EPYC).", "r²SCAN single point, 5 runs (8 atoms): from 8 s (405 k-points, light settings) to 17 s (864 k-points) on 4 vCPUs (AMD EPYC), summing to 59 s.", "r²SCAN relaxation (8 atoms, 405 k-points, 5 steps): 18 s on 4 vCPUs (AMD EPYC).", "r²SCAN single point with band energies (8 atoms, 500 k-points, bands at 158 k-points): 22 s on 4 vCPUs (AMD EPYC).", "r²SCAN single point with density of states (8 atoms, 196 k-points, 1,568-point k-mesh for the density of states): 17 s on 4 vCPUs (AMD EPYC).", "r²SCAN+SOC single point with density of states (8 atoms, 196 k-points, 1,568-point k-mesh for the density of states): 18 s on 16 vCPUs (AMD EPYC).", "Together these used 13 vCPU-minutes."]}}